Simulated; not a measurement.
{"material": "Li on AlSb(001)", "family": "semiconductors under one contact", "design": {"semiconductor": "AlSb", "face": "(001)", "contact": "Li"}, "name": "Li on AlSb(001)", "semiconductor": "AlSb", "semiconductor_face": "(001)", "contact": "Li", "contact_structure": "bcc", "contact_space_group": "Im-3m", "spin": "none, so any magnetic order is left out", "terminating_element": null, "segregated_element": null, "method": "Periodic cells of alternating semiconductor and contact, each with two interfaces and its own orientation of the contact, which takes the strain. The learned potential PET-MAD chose each cell's endings and arrangement. Our DFT code then relaxed all but the semiconductor's middle in r²SCAN (PAW, 480 eV). A barrier joins r²SCAN's Fermi level to the bulk's HSE06 band edges through the electrostatic potential in that middle, with spin–orbit coupling in the valence edge. It and the interface energy are means of the cell's two interfaces. The interface energy is against the bulk semiconductor and the strained contact, whose strain energy is the learned potential's, at the chemical potentials given, and against the pure element for any added atoms. A relaxation has settled once its forces are under 0.12 eV/Å and the next step promises under 0.03 eV, or once they are under 0.35 eV/Å and two steps have gained under 0.03 eV.", "check_against_measurements": {"summary": "The calculated electron barriers were compared with 84 published values, for cleanly laid metals and a few silicides on 16 semiconductors, and their difference between two semiconductors under one contact was 0.42 eV off (root mean square), or 0.38 eV without two partly finished cases. Diamond, SiC, GaN and ZnO were then set aside, as their barriers had been 0.6 to 1.2 eV off in separate checks of changing the contact, and on the other eleven it was 0.30 eV off, against 0.58 eV for predicting none, with barriers that were 0.16 eV too low on average, and nearly 0.4 eV on ZnS, ZnTe and CdTe. The difference between two contacts on one III–V crystal was worse than predicting none, and so was that between two nitrides or other such compounds on Si or Ge. On Ge, counting a later comparison, six of the seven contacts that were calculated under 0.35 eV measure 0.49 to 0.60. The ordered alloys, InAs, GaSb, AlSb, AlP, BP, BAs, BeTe, CdSe, the polar faces of CdS, compound contacts on any of these but Si and Ge, hole barriers, interface energies and the effect of changing the face are unchecked.", "properties": {"electron barrier": {"bar": "missed, with an error in a change of 0.42 eV, against a bar of 0.40 and 1.50 for predicting no change, once two partly finished cases are counted", "least_change_taken_as_resolved": "0.45 eV"}}, "failed": {"a barrier's change between two contacts on one III–V crystal": "an error in a change of 0.22 eV, against a bar of 0.40 and 0.17 for predicting no change", "a barrier's change between two nitrides or other such compounds on Si or Ge": "an error in a change of 0.36 eV, against a bar of 0.40 and 0.26 for predicting no change"}}, "notes": ["every interface is clean and at 0 K; the search lets the outer 3 to 4 Å of each crystal mix, which for a reactive metal can take up most or all of the contact, as that may be only 11 Å thick", "the search is short and can miss the lowest arrangement, and the barriers have no image lowering or band bending", "the k-mesh is shifted to leave out the zone's centre, so states at a band's very edge aren't sampled; a negative barrier means that the Fermi level lies in the band, and its size is rough", "VASP supplied the band edges' small steps from the k-mesh to the true extrema, and the spin–orbit shift"], "caution": "Some of these results are doubtful; see the notes after them.", "electron_barrier_eV": 0.1, "hole_barrier_eV": 1.47, "hse06_band_gap_eV": 1.57, "interface_energy_J_per_m2": -2.1, "values_are": "means over the cells", "cells_without_a_result": 0, "barrier_standard_error_eV": 0.1, "barrier_standard_error_is": "from the 0.14 eV by which such a contact's cells usually scatter", "chemical_potentials_against_the_elements_eV": {"Al": -0.27, "Sb": -0.27, "Li": 0.0}, "cells": [{"contact_face": "(211)", "contact_strains_percent": [2.6, -5.7], "area_angstrom2": 57.3, "formula": "Al21Li36Sb28", "electron_barrier_eV": 0.06, "hole_barrier_eV": 1.51, "interface_energy_J_per_m2": -2.12, "depth_of_the_deepest_atom_whose_bonding_differs_from_the_bulks_angstrom": 4.7, "k_mesh": [4, 4, 1], "largest_force_eV_per_angstrom": 0.117, "relaxation_settled": true, "thickest_mixed_layer_angstrom": 5.3, "contact_atoms": 36, "contact_atoms_over_3.6_angstrom_from_the_semiconductors": 2, "structure_from_the_learned_potential": {"lattice_angstrom": [[4.37, 4.37, 0.0], [-8.74, 4.37, 0.0], [-1.491, 1.722, 35.065]], "species": ["Li", "Li", "Li", "Li", "Sb", "Sb", "Li", "Li", "Sb", "Li", "Li", "Li", "Li", "Al", "Li", "Li", "Sb", "Sb", "Sb", "Al", "Al", "Al", "Sb", "Sb", "Sb", "Al", "Al", "Al", "Sb", "Sb", "Sb", "Al", "Al", "Al", "Sb", "Sb", "Sb", "Al", "Al", "Al", "Sb", "Sb", "Sb", "Al", "Al", "Al", "Sb", "Sb", "Sb", "Al", "Al", "Al", "Sb", "Sb", "Sb", "Al", "Al", "Li", "Li", "Li", "Li", "Sb", "Sb", "Li", "Li", "Sb", "Li", "Li", "Li", "Li", "Li", "Li", "Sb", "Li", "Li", "Li", "Li", "Li", "Li", "Li", "Li", "Li", "Li", "Li", "Li"], "cartesian_positions_angstrom": [[-2.247, 6.118, -15.284], [-4.596, 4.469, -15.382], [-2.14, 3.188, -14.543], [2.387, 4.566, -13.961], [-0.07, 6.552, -13.68], [-4.549, 6.634, -13.653], [-6.634, 4.267, -13.581], [-0.162, 4.335, -12.182], [0.173, 2.047, -13.638], [2.154, 6.537, -11.927], [-4.18, 4.399, -12.11], [-2.27, 6.455, -11.932], [-4.411, 8.666, -11.812], [-6.532, 6.589, -11.781], [-4.44, 2.158, -10.153], [-0.219, 2.221, -9.994], [-2.129, 4.344, -10.13], [-6.515, 4.341, -10.205], [2.101, 4.397, -10.119], [-4.323, 4.475, -8.553], [-4.357, 8.63, -8.549], [-0.051, 4.374, -8.355], [-4.364, 6.548, -6.953], [-0.004, 2.106, -6.983], [-4.373, 2.265, -6.988], [-2.185, 2.185, -5.408], [-2.185, 6.555, -5.408], [2.185, 2.185, -5.408], [-2.185, 4.37, -3.863], [-6.555, 4.37, -3.863], [2.185, 4.37, -3.863], [-8.74, 4.37, -2.318], [0.0, 4.37, -2.318], [-4.37, 4.37, -2.318], [0.0, 2.185, -0.772], [-4.37, 2.185, -0.772], [-4.37, 6.555, -0.772], [-2.185, 6.555, 0.772], [-6.555, 6.555, 0.772], [-2.185, 2.185, 0.772], [-6.555, 4.37, 2.318], [2.185, 4.37, 2.318], [-2.185, 4.37, 2.318], [0.0, 4.37, 3.863], [-4.37, 4.37, 3.863], [0.0, 0.0, 3.863], [-4.37, 2.185, 5.408], [-4.37, 6.555, 5.408], [0.0, 2.185, 5.408], [-6.565, 6.504, 6.927], [-2.179, 2.235, 6.905], [-2.182, 6.546, 6.92], [-2.232, 4.381, 8.502], [2.157, 4.396, 8.488], [-6.51, 4.327, 8.548], [0.014, 0.015, 10.042], [-0.063, 4.362, 10.078], [-6.432, 6.534, 10.11], [-2.268, 2.302, 10.266], [-4.351, 4.325, 10.211], [-2.294, 6.432, 10.336], [0.064, 2.156, 11.779], [-0.059, 6.374, 11.927], [-6.566, 4.418, 12.043], [2.148, 4.324, 11.99], [-4.462, 6.835, 12.064], [-3.786, 4.395, 13.064], [-2.12, 2.278, 13.46], [-2.162, 6.532, 13.882], [-0.107, 4.432, 13.87], [-0.032, -0.095, 14.307], [2.085, 2.248, 14.065], [-2.403, 4.15, 15.421], [-0.053, 3.021, 16.399], [-3.343, 6.194, 17.197], [2.132, 5.623, 16.107], [-5.181, 4.431, 15.71], [-0.606, 5.846, 16.846], [-3.368, 9.308, 17.076], [-2.76, 3.404, 18.031], [-5.936, 7.489, 17.056], [-5.486, 3.954, 18.563], [0.677, 3.937, 19.252], [-1.384, 6.004, 19.716], [3.168, 5.722, 19.199]]}, "structure_relaxed_in_r2scan": {"lattice_angstrom": [[4.37, 4.37, 0.0], [-8.74, 4.37, 0.0], [-1.428, 1.699, 35.036]], "species": ["Li", "Li", "Li", "Li", "Sb", "Sb", "Li", "Li", "Sb", "Li", "Li", "Li", "Li", "Al", "Li", "Li", "Sb", "Sb", "Sb", "Al", "Al", "Al", "Sb", "Sb", "Sb", "Al", "Al", "Al", "Sb", "Sb", "Sb", "Al", "Al", "Al", "Sb", "Sb", "Sb", "Al", "Al", "Al", "Sb", "Sb", "Sb", "Al", "Al", "Al", "Sb", "Sb", "Sb", "Al", "Al", "Al", "Sb", "Sb", "Sb", "Al", "Al", "Li", "Li", "Li", "Li", "Sb", "Sb", "Li", "Li", "Sb", "Li", "Li", "Li", "Li", "Li", "Li", "Sb", "Li", "Li", "Li", "Li", "Li", "Li", "Li", "Li", "Li", "Li", "Li", "Li"], "cartesian_positions_angstrom": [[-2.232, 6.144, -15.318], [-4.591, 4.485, -15.388], [-2.187, 3.163, -14.56], [2.365, 4.551, -14.042], [-0.089, 6.536, -13.584], [-4.577, 6.623, -13.63], [-6.658, 4.266, -13.696], [-0.142, 4.268, -12.192], [0.136, 2.019, -13.698], [2.186, 6.52, -11.946], [-4.22, 4.413, -12.098], [-2.307, 6.47, -11.92], [-4.422, 8.67, -11.832], [-6.602, 6.577, -11.784], [-4.43, 2.145, -10.279], [-0.186, 2.206, -9.992], [-2.116, 4.332, -10.111], [-6.501, 4.352, -10.172], [2.101, 4.379, -10.095], [-4.309, 4.457, -8.569], [-4.353, 8.635, -8.552], [-0.05, 4.386, -8.363], [-4.363, 6.542, -6.934], [0.005, 2.118, -6.948], [-4.371, 2.265, -6.953], [-2.185, 2.185, -5.408], [-2.185, 6.555, -5.408], [2.185, 2.185, -5.408], [-2.185, 4.37, -3.863], [-6.555, 4.37, -3.863], [2.185, 4.37, -3.863], [-8.74, 4.37, -2.318], [0.0, 4.37, -2.318], [-4.37, 4.37, -2.318], [0.0, 2.185, -0.772], [-4.37, 2.185, -0.772], [-4.37, 6.555, -0.772], [-2.185, 6.555, 0.772], [-6.555, 6.555, 0.772], [-2.185, 2.185, 0.772], [-6.555, 4.37, 2.318], [2.185, 4.37, 2.318], [-2.185, 4.37, 2.318], [0.0, 4.37, 3.863], [-4.37, 4.37, 3.863], [0.0, 0.0, 3.863], [-4.37, 2.185, 5.408], [-4.37, 6.555, 5.408], [0.0, 2.185, 5.408], [-6.565, 6.513, 6.938], [-2.175, 2.241, 6.926], [-2.182, 6.553, 6.944], [-2.214, 4.385, 8.506], [2.163, 4.4, 8.474], [-6.539, 4.344, 8.52], [0.009, 0.01, 10.078], [-0.042, 4.366, 10.117], [-6.464, 6.546, 10.139], [-2.252, 2.313, 10.329], [-4.368, 4.352, 10.214], [-2.294, 6.451, 10.365], [0.072, 2.151, 11.811], [-0.071, 6.404, 11.903], [-6.587, 4.429, 12.175], [2.169, 4.322, 12.113], [-4.469, 6.792, 11.995], [-3.883, 4.396, 13.152], [-2.141, 2.21, 13.528], [-2.224, 6.57, 13.932], [-0.132, 4.412, 13.835], [-0.016, -0.119, 14.326], [2.085, 2.257, 14.059], [-2.398, 4.158, 15.415], [-0.059, 3.031, 16.366], [-3.356, 6.197, 17.255], [2.178, 5.555, 16.123], [-5.229, 4.467, 15.702], [-0.636, 5.869, 16.851], [-3.361, 9.275, 17.082], [-2.701, 3.475, 18.041], [-5.93, 7.435, 17.028], [-5.417, 3.936, 18.574], [0.695, 3.9, 19.199], [-1.37, 5.968, 19.687], [3.133, 5.685, 19.155]]}}, {"contact_face": "(110)", "contact_strains_percent": [2.6, -3.2], "area_angstrom2": 76.4, "formula": "Al31Li53Sb39", "electron_barrier_eV": 0.15, "hole_barrier_eV": 1.42, "interface_energy_J_per_m2": -2.08, "rough_electron_barriers_at_the_semiconductors_upper_and_lower_faces_from_the_field_in_its_middle_eV": [0.05, 0.25], "depth_of_the_deepest_atom_whose_bonding_differs_from_the_bulks_angstrom": 4.7, "k_mesh": [4, 4, 1], "largest_force_eV_per_angstrom": 0.107, "relaxation_settled": true, "thickest_mixed_layer_angstrom": 6.3, "contact_atoms": 53, "contact_atoms_over_3.6_angstrom_from_the_semiconductors": 4, "structure_from_the_learned_potential": {"lattice_angstrom": [[8.74, 0.0, 0.0], [0.0, 8.74, 0.0], [-2.93, 3.958, 38.738]], "species": ["Sb", "Sb", "Li", "Li", "Li", "Li", "Li", "Li", "Li", "Li", "Li", "Li", "Sb", "Sb", "Sb", "Sb", "Li", "Li", "Li", "Li", "Li", "Li", "Al", "Al", "Li", "Al", "Al", "Sb", "Sb", "Sb", "Sb", "Al", "Al", "Al", "Al", "Sb", "Sb", "Sb", "Sb", "Al", "Al", "Al", "Al", "Sb", "Sb", "Sb", "Sb", "Al", "Al", "Al", "Al", "Sb", "Sb", "Sb", "Sb", "Al", "Al", "Al", "Al", "Sb", "Sb", "Sb", "Sb", "Al", "Al", "Al", "Al", "Sb", "Sb", "Sb", "Sb", "Al", "Al", "Al", "Al", "Sb", "Sb", "Sb", "Li", "Sb", "Al", "Al", "Li", "Li", "Al", "Li", "Li", "Sb", "Sb", "Li", "Li", "Li", "Li", "Li", "Sb", "Li", "Li", "Li", "Li", "Li", "Li", "Li", "Sb", "Li", "Sb", "Li", "Li", "Li", "Li", "Li", "Li", "Li", "Li", "Li", "Li", "Li", "Li", "Li", "Li", "Li", "Li", "Li", "Li"], "cartesian_positions_angstrom": [[2.28, 3.834, -17.246], [8.807, -0.431, -17.587], [8.602, 2.549, -16.448], [4.814, 2.552, -16.851], [2.378, 6.721, -16.794], [6.585, 6.517, -16.958], [2.406, 1.086, -16.301], [6.666, 0.524, -15.722], [4.357, 4.835, -15.282], [4.407, 7.755, -14.803], [0.261, 5.355, -15.711], [0.194, 7.928, -14.658], [4.468, 1.688, -14.239], [6.67, 6.232, -14.155], [2.292, 6.236, -13.954], [0.021, 1.848, -13.643], [6.49, 3.394, -13.856], [2.301, 3.331, -14.352], [2.431, 0.284, -13.025], [6.411, 0.234, -12.942], [4.487, 5.675, -12.253], [0.151, 4.615, -13.011], [7.473, 6.553, -11.552], [1.349, 6.597, -11.47], [4.429, 2.174, -11.288], [7.553, 2.19, -11.065], [1.254, 2.213, -11.079], [6.487, 4.451, -10.147], [2.221, 4.463, -10.078], [6.546, 8.647, -10.097], [2.235, 8.698, -10.068], [8.726, 4.382, -8.506], [8.754, 8.745, -8.482], [4.367, 4.386, -8.474], [4.392, 8.704, -8.482], [4.376, 6.548, -6.947], [4.377, 2.174, -6.992], [-0.002, 6.556, -6.952], [-0.006, 2.199, -6.974], [6.555, 2.185, -5.408], [6.555, 6.555, -5.408], [2.185, 2.185, -5.408], [2.185, 6.555, -5.408], [6.555, 4.37, -3.863], [6.555, 0.0, -3.863], [2.185, 4.37, -3.863], [2.185, 0.0, -3.863], [0.0, 0.0, -2.318], [0.0, 4.37, -2.318], [4.37, 0.0, -2.318], [4.37, 4.37, -2.318], [0.0, 2.185, -0.772], [0.0, 6.555, -0.772], [4.37, 2.185, -0.772], [4.37, 6.555, -0.772], [2.185, 6.555, 0.772], [2.185, 2.185, 0.772], [6.555, 6.555, 0.772], [6.555, 2.185, 0.772], [2.185, 0.0, 2.318], [2.185, 4.37, 2.318], [6.555, 0.0, 2.318], [6.555, 4.37, 2.318], [4.37, 4.37, 3.863], [4.37, 0.0, 3.863], [0.0, 4.37, 3.863], [0.0, 0.0, 3.863], [4.37, 6.555, 5.408], [4.37, 2.185, 5.408], [0.0, 6.555, 5.408], [0.0, 2.185, 5.408], [6.549, 2.186, 6.926], [6.588, 6.46, 6.854], [2.192, 2.225, 6.979], [2.136, 6.561, 6.944], [2.272, 4.419, 8.57], [2.312, 0.014, 8.577], [6.482, 8.625, 8.459], [4.361, 6.575, 8.525], [6.388, 4.399, 8.582], [-0.019, 4.394, 9.858], [-0.002, 8.581, 9.917], [4.236, 3.572, 10.292], [6.463, 2.05, 9.991], [4.451, 0.122, 10.468], [2.839, 6.356, 10.895], [5.933, 6.333, 10.958], [-0.009, 2.134, 11.465], [0.032, 6.466, 11.746], [1.86, 3.955, 12.124], [1.947, 9.031, 11.995], [4.239, 1.876, 12.813], [6.906, 3.935, 12.209], [6.829, 9.063, 12.347], [4.4, 4.746, 13.033], [4.369, 7.764, 13.166], [6.976, 6.039, 13.996], [0.139, 2.131, 14.254], [6.035, 2.995, 14.954], [1.962, 6.153, 14.069], [2.986, 3.406, 15.125], [4.584, 6.209, 15.441], [2.432, 0.588, 14.685], [0.12, 8.108, 14.305], [6.365, 8.584, 15.019], [5.705, 4.377, 17.516], [1.708, 1.828, 17.281], [7.429, 1.376, 17.015], [5.37, 7.566, 17.672], [2.613, 4.975, 17.609], [8.694, 4.414, 16.443], [4.421, 9.821, 16.445], [2.156, 7.688, 16.87], [7.941, 7.087, 16.874], [4.083, 5.317, 19.958], [1.765, 3.52, 20.217], [7.881, 3.352, 19.133], [3.457, 8.082, 19.684], [0.743, 6.423, 19.316], [6.813, 5.996, 19.802], [4.323, 2.35, 19.012], [0.824, 9.335, 19.75], [6.39, 9.368, 19.99]]}, "structure_relaxed_in_r2scan": {"lattice_angstrom": [[8.74, 0.0, 0.0], [0.0, 8.74, 0.0], [-2.97, 4.191, 38.686]], "species": ["Sb", "Sb", "Li", "Li", "Li", "Li", "Li", "Li", "Li", "Li", "Li", "Li", "Sb", "Sb", "Sb", "Sb", "Li", "Li", "Li", "Li", "Li", "Li", "Al", "Al", "Li", "Al", "Al", "Sb", "Sb", "Sb", "Sb", "Al", "Al", "Al", "Al", "Sb", "Sb", "Sb", "Sb", "Al", "Al", "Al", "Al", "Sb", "Sb", "Sb", "Sb", "Al", "Al", "Al", "Al", "Sb", "Sb", "Sb", "Sb", "Al", "Al", "Al", "Al", "Sb", "Sb", "Sb", "Sb", "Al", "Al", "Al", "Al", "Sb", "Sb", "Sb", "Sb", "Al", "Al", "Al", "Al", "Sb", "Sb", "Sb", "Li", "Sb", "Al", "Al", "Li", "Li", "Al", "Li", "Li", "Sb", "Sb", "Li", "Li", "Li", "Li", "Li", "Sb", "Li", "Li", "Li", "Li", "Li", "Li", "Li", "Sb", "Li", "Sb", "Li", "Li", "Li", "Li", "Li", "Li", "Li", "Li", "Li", "Li", "Li", "Li", "Li", "Li", "Li", "Li", "Li", "Li"], "cartesian_positions_angstrom": [[2.321, 3.772, -17.251], [8.783, -0.484, -17.743], [8.627, 2.431, -16.552], [4.839, 2.564, -16.78], [2.347, 6.7, -16.866], [6.617, 6.478, -16.923], [2.486, 1.023, -16.352], [6.543, 0.568, -15.929], [4.37, 5.037, -15.573], [4.418, 7.747, -14.872], [0.217, 5.188, -15.801], [0.157, 7.903, -14.869], [4.482, 1.651, -14.16], [6.684, 6.206, -14.139], [2.252, 6.237, -14.012], [0.1, 1.821, -13.775], [6.569, 3.347, -14.246], [2.372, 3.339, -14.448], [2.395, 0.256, -13.096], [6.495, 0.202, -13.027], [4.496, 5.526, -12.485], [0.109, 4.622, -13.076], [7.459, 6.556, -11.561], [1.358, 6.573, -11.514], [4.447, 2.106, -11.423], [7.482, 2.273, -11.284], [1.228, 2.212, -11.191], [6.497, 4.48, -10.077], [2.228, 4.444, -10.073], [6.58, 8.716, -10.112], [2.202, 8.702, -10.071], [8.735, 4.375, -8.526], [8.746, 8.756, -8.494], [4.368, 4.408, -8.454], [4.399, 8.735, -8.523], [4.369, 6.587, -6.938], [4.374, 2.183, -6.971], [-0.002, 6.556, -6.951], [-0.002, 2.202, -6.964], [6.555, 2.185, -5.408], [6.555, 6.555, -5.408], [2.185, 2.185, -5.408], [2.185, 6.555, -5.408], [6.555, 4.37, -3.863], [6.555, 0.0, -3.863], [2.185, 4.37, -3.863], [2.185, 0.0, -3.863], [0.0, 0.0, -2.318], [0.0, 4.37, -2.318], [4.37, 0.0, -2.318], [4.37, 4.37, -2.318], [0.0, 2.185, -0.772], [0.0, 6.555, -0.772], [4.37, 2.185, -0.772], [4.37, 6.555, -0.772], [2.185, 6.555, 0.772], [2.185, 2.185, 0.772], [6.555, 6.555, 0.772], [6.555, 2.185, 0.772], [2.185, 0.0, 2.318], [2.185, 4.37, 2.318], [6.555, 0.0, 2.318], [6.555, 4.37, 2.318], [4.37, 4.37, 3.863], [4.37, 0.0, 3.863], [0.0, 4.37, 3.863], [0.0, 0.0, 3.863], [4.37, 6.555, 5.408], [4.37, 2.185, 5.408], [0.0, 6.555, 5.408], [0.0, 2.185, 5.408], [6.546, 2.198, 6.96], [6.585, 6.456, 6.898], [2.195, 2.235, 6.998], [2.142, 6.578, 6.955], [2.254, 4.437, 8.568], [2.338, 0.025, 8.566], [6.454, 8.642, 8.464], [4.337, 6.478, 8.664], [6.389, 4.39, 8.612], [-0.01, 4.423, 9.95], [0.006, 8.582, 9.89], [4.089, 3.448, 10.426], [6.439, 2.055, 10.13], [4.451, -0.002, 10.492], [2.821, 6.091, 11.128], [5.904, 6.152, 11.083], [0.04, 2.122, 11.425], [0.036, 6.521, 11.771], [1.894, 3.303, 13.002], [1.924, 8.97, 12.089], [4.553, 1.692, 13.056], [7.149, 3.898, 12.601], [7.04, 8.822, 12.34], [4.454, 4.651, 13.061], [4.366, 7.683, 13.307], [6.985, 6.104, 14.045], [-0.099, 1.872, 14.345], [6.079, 3.205, 15.194], [2.054, 5.982, 14.224], [3.163, 3.416, 15.361], [4.738, 5.89, 15.629], [2.437, 0.717, 14.668], [0.247, 7.913, 14.578], [6.404, 8.677, 14.962], [5.663, 4.328, 17.802], [1.656, 1.91, 17.195], [7.386, 1.33, 17.082], [5.23, 7.627, 17.657], [2.369, 5.023, 17.557], [8.691, 4.412, 16.16], [4.445, 9.862, 16.439], [2.163, 7.772, 16.904], [7.778, 6.923, 16.921], [3.994, 5.503, 19.83], [1.763, 3.672, 20.291], [8.014, 3.529, 19.001], [3.526, 8.219, 19.858], [0.807, 6.597, 19.334], [6.846, 6.175, 19.714], [4.15, 2.348, 18.947], [0.922, 9.477, 19.766], [6.405, 9.447, 19.866]]}}], "notes_on_the_results": {"notes": ["in cells 1 and 2 the two interfaces together are rich in the semiconductor's anions, as the search could choose among a face's endings and add atoms; a real contact with fewer to draw on could have another barrier", "the chemical potentials given are in the middle of the range that the two crystals allow; the search could add or remove atoms at those, as if from a reservoir, and the interface energy includes what that gained; had the two crystals been their only source, with pure elements left over, the same cells would give about −1.9 J/m², or less if those elements reacted in turn", "at electron barriers under 0.07 eV the Fermi level is inside r²SCAN's own conduction band, whose electrons may hold the barrier up", "in all of its cells the two crystals have mixed, so the interface isn't abrupt: the barrier there is that of the mixed layer found, and not of the contact's own crystal and face, and the interface energy includes the heat of that reaction, as far as this thin cell and short search let it go", "in cells 1 and 2 the thin contact has sheared, changed its structure or lost its order, as most atoms in its middle have left its crystal's sites, and the interface energy includes what that gained"]}, "run_times": ["structure search with the learned potential PET-MAD, 4 runs (85 to 148 atoms): 470 to 1,033 s each on 16 vCPUs (AMD EPYC, Intel Xeon).", "r²SCAN relaxation in our DFT code, 2 runs (85 to 123 atoms): 41 to 165 s each on 16 vCPUs (AMD EPYC).", "r²SCAN single point in our DFT code (85 atoms): 138 s on 16 vCPUs (AMD EPYC).", "r²SCAN single point in our DFT code (123 atoms): 107 s on 16 vCPUs (AMD EPYC)."]}